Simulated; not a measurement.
{"title": "Dissociative adsorption, on bare amorphous InGaZnO₄: ZnEt₂ dissociates at its bond to Et", "sort": "dissociative adsorption", "process": "Steps of this sort occur in chemical vapour and atomic layer deposition. These molecules and this surface are one of many combinations that were calculated for comparison, and need not be a working process.", "equation": "ZnEt₂ → ZnEt* + Et*", "notation": "A star marks what is bound to the surface. Et is ethyl.", "surface": "bare amorphous InGaZnO₄", "molecules": ["ZnEt₂, diethylzinc (DEZ)"], "series": [{"series": "on several surfaces: ZnEt₂ dissociates at its bond to Et", "what_changes": "the surface", "here": "bare amorphous InGaZnO₄"}], "method": {"slab": "The slab was cut from a glass that the learned potential PET-MAD-S 1.6 quenched from the melt, and that r²SCAN+rVV10 relaxed to zero stress. Its lower part is held, and carries three split water molecules. That potential placed the water, and annealed the slab, and r²SCAN+rVV10 then chose among several forms. This is one patch of 1.2 nm² of one glass, whose sites differ from each other and from other patches'. For this record DFT relaxed all but the 49 held atoms of the slab's 93 (Ga₁₂In₁₂Zn₁₂H₆O₅₁), in a periodic cell of 10.83 by 10.76 Å at 88° (1.16 nm²) that is 30 Å high. Any DFT that went into making the slab beforehand, as for its lattice constants, was done in our DFT code, another plane-wave PAW code.", "dft": "Plane-wave PAW DFT in VASP 6.6.1, with a cutoff of 500 eV, the Γ point alone, Gaussian smearing of 0.01 eV and a dipole correction. Each gas is one molecule in a box, at the same cutoff. The PAW datasets are VASP's C_GW_new, Ga_d, H_GW, In_d, O_GW_new and Zn_GW, whose projectors are applied in real space on slabs. Structures were converged on r²SCAN+rVV10's own forces, to 0.03 eV/Å unless a doubt says otherwise, by our optimiser, in which a learned potential only chooses the next point. Each energy is then a single point from a fresh start, with its total moment held at a whole number. Where a closed shell on a slab had orbitals that polarise easily, or a narrow gap, a start with opposed moments was tried too, and a triplet if that won, if the gap was narrow or, in r²SCAN+rVV10, if one atom had filled and empty levels close together. A molecule with a small gap was tried at other total moments. Other methods began from r²SCAN+rVV10's moments, and on a slab kept an open shell's total. The lowest state is given, and that search can miss a lower one. The values in HSE06-D3(BJ), rev-vdW-DF2 and RPBE are such single points on r²SCAN+rVV10's structures, and not those methods' own minima or saddles. RPBE has no dispersion term, so can put a state that dispersion binds, as it does a large adsorbed molecule, far too high. Short launches in RPBE start each run, seed its spins, and print the charges of r²SCAN+rVV10's orbitals, which they then hold still. Their energies and forces, of which VASP can warn, aren't used.", "search": "Paths were searched with the potential PET-MAD (PET-MAD-S 1.6, learned from r²SCAN without spin), with D3(BJ) added. From 16 choices of reacting atoms it relaxed 224 poses with the bonds half made, tried to climb from 32 of them to saddles, and drove the bonds from 20 other starts, and found 22 paths, repeats included. The choices were of these sorts: with the molecule's Zn brought to an O atom bonded to two Ga, and its C to a Zn atom bonded to three O; with the molecule's Zn brought to an O atom bonded to one Ga and one In, and its C to an In atom bonded to four O, across the bond between those; with the molecule's Zn brought to an O atom bonded to one Ga and one In, and its C to a Ga atom bonded to four O; with the molecule's Zn brought to an O atom bonded to two Ga, and its C to a Ga atom bonded to four O, across the bond between those; with the molecule's Zn brought to an O atom bonded to two Ga and one Zn, and its C to a Zn atom bonded to three O, across the bond between those; with the molecule's Zn brought to an O atom bonded to three Zn, and its C to a Zn atom bonded to three O, across the bond between those; with the molecule's Zn brought to an O atom bonded to one Ga and one In, and its C to a Ga atom bonded to four O, across the bond between those; with the molecule's Zn brought to an O atom bonded to one Ga, one In and one Zn, and its C to a Zn atom bonded to three O, across the bond between those. A second learned potential made 189 further searches for saddles and relaxed 200 poses of the adsorbed gas. One of the lowest paths was then tried in DFT. A lower path, or another reaction altogether, may exist. Any barrier between the gas and the path's start wasn't searched for in DFT."}, "known_errors": ["This sort of step missed our check against measurements. Against 2 measured activation energies of water's and methanol's sticking on Si(001), with zero-point terms added, r²SCAN+rVV10 was off by 0.45 eV on average (123% of their mean size), and too low in each. On the same structures the error was 0.27 eV (74%) in HSE06-D3(BJ), 0.33 eV (92%) in rev-vdW-DF2, 0.15 eV (40%) in RPBE. An apparent activation energy of sticking is only a rough measure of the saddle's energy from the gas. No precursor was checked. These checks, and any counts of repeated searches, are from calculations in our DFT code, another code. On our DFT code's structures for 81 cases, VASP's barriers and energies differed from that code's by a mean 0.016 eV in r²SCAN+rVV10 (1.4% of their mean size), by 0.009 eV or less in HSE06-D3(BJ) and RPBE (under 1%), and by 0.031 eV in rev-vdW-DF2 (3%). In the 38 quickest of 64 cases that were repeated whole, r²SCAN+rVV10's values differed by a median 0.013 eV (1%). But three of those searches ended with another path or site, and had values up to fourfold, or 1.5 eV, apart.", "In 97 random steps of this kind, searched with one potential, a second search with twice the tries found a path more than 0.1 eV lower, or one with no barrier, in 16, where barriers averaged 0.9 eV. Three slower ones hadn't ended, and neither search can find a mechanism that wasn't among its routes.", "In our DFT code, a finer k-mesh moved barriers and reaction energies by under 0.01 eV on average (under 1%), and by 0.17 eV at most.", "Energies are electronic ones, extrapolated to no smearing, with no zero-point, thermal or entropy terms and no spin–orbit coupling. They hold for this slab and coverage, and the slab's size wasn't varied for this case."], "reacting_bonds": {"site_and_mechanism": "with the molecule's Zn brought to an O atom bonded to one Ga, one In and one Zn, and its C to a Zn atom bonded to three O, across the bond between those", "bonds_to_form": ["Zn94–O74", "C103–Zn62"], "bonds_to_break": ["Zn94–C103"], "bonds_free_to_break_or_stay": ["O74–Zn62"]}, "outcome": "No barrier was found along this path. DFT followed it downhill to the reacted state. It starts 0.55 eV below the reactants apart, with the gas's nearest atom 2.8 Å from one of the surface's. The gas can also stay whole, as the adsorbed complex, and the barrier from that is unknown.", "values": [{"quantity": "barrier from the path's start to its end", "definition": "No saddle was found, in r²SCAN+rVV10. The other methods didn't test that.", "eV": {"r²SCAN+rVV10": 0.0}}, {"quantity": "adsorption energy", "definition": "The energy of the adsorbed complex less that of the reactants apart. It's negative where the gas binds, before it reacts. Places near the reacting sites were searched, and DFT also began from the lowest pose of a separate search over the whole face.", "eV": {"r²SCAN+rVV10": -1.77, "HSE06-D3(BJ)": -1.66, "rev-vdW-DF2": -1.35, "RPBE": -0.12}, "agreement": "The slab's 3 methods with dispersion agree on the sign, and span 0.42 eV, or 24% of r²SCAN+rVV10's value. RPBE, without dispersion, has the same sign as r²SCAN+rVV10."}, {"quantity": "reaction energy", "definition": "The energy of the path's end less that of the reactants apart. It's negative where the step releases energy. The product is the minimum in which this path ends, and may not be the lowest.", "eV": {"r²SCAN+rVV10": -2.16, "HSE06-D3(BJ)": -2.04, "rev-vdW-DF2": -1.73, "RPBE": -0.42}, "agreement": "The slab's 3 methods with dispersion agree on the sign, and span 0.43 eV, or 20% of r²SCAN+rVV10's value. RPBE, without dispersion, has the same sign as r²SCAN+rVV10."}, {"quantity": "reaction energy to the lowest product found", "definition": "The same equation's energy, to the lowest product of a separate search over sites and conformers, which a learned potential proposed and DFT relaxed. No path to that product was calculated. This case's series take this value. Its route or site, before it relaxed: with the molecule's Zn brought to an O atom bonded to two Ga, and its C to a Ga atom bonded to four O, across the bond between those. In it O66 is bonded to Ga83, Zn94 and Zn60; Ga81 is bonded to O67, O79, O69 and C96; Zn94 is bonded to O66, C103 and O61; C96 is bonded to H100, H101, C95 and Ga81.", "eV": {"r²SCAN+rVV10": -2.61, "HSE06-D3(BJ)": -2.6, "rev-vdW-DF2": -2.19, "RPBE": -0.94}, "agreement": "The slab's 3 methods with dispersion agree on the sign, and span 0.42 eV, or 16% of r²SCAN+rVV10's value. RPBE, without dispersion, has the same sign as r²SCAN+rVV10."}], "notes": ["HSE06-D3(BJ)'s exact exchange is on VASP's coarser grid (PRECFOCK = Fast). "], "states": {"about": "All of these are r²SCAN+rVV10's, unless a key names another method. An atom's number is its place in the cell, and a bonded neighbour is any atom within about 1.3 times the sum of the covalent radii, which at a saddle can be a mere contact. Energies count from the surface before the step, with any arriving gas far away. A slab's gap and edges are those of the whole thin slab at its k-points, surface states and underside included, so they aren't the material's own. Where a molecule has no bound empty level, its LUMO is a state of its box. The dipole is the whole cell's, and is positive where its positive end is on top. Bader's charges are from VASP's smooth valence density, in basins that critic2 found, and in tests lay up to 0.23 e from those of our DFT code (about 6% of Si's, and 10% of H's). ", "in_order": [{"state": "the surface before the step", "is": "a minimum", "lengths_Å": {"O74–Zn62": 1.87}, "bonded_neighbours_Å": {"Zn62": "O74 1.87, O71 1.90, O80 1.94", "O74": "Ga70 1.86, Zn62 1.87, In64 2.17"}, "bader_charges_e": {"Zn62": 1.25, "O74": -1.25}, "gap_eV": {"r²SCAN+rVV10": 1.92, "HSE06-D3(BJ)": 2.99}, "band_edges_from_the_vacuum_eV": {"r²SCAN+rVV10": {"highest_filled": -7.24, "lowest_empty": -5.32}, "HSE06-D3(BJ)": {"highest_filled": -8.03, "lowest_empty": -5.04}}, "dipole_e_Å": -1.21}, {"state": "the arriving gas", "is": "a molecule of ZnC₄H₁₀", "lengths_Å": {"Zn94–C103": 1.93}, "bonded_neighbours_Å": {"Zn94": "C96 1.93, C103 1.93", "C103": "H108 1.10, H107 1.10, C102 1.53, Zn94 1.93"}, "bader_charges_e": {"Zn94": 0.74, "C103": -0.28}, "homo_lumo_gap_eV": {"r²SCAN+rVV10": 5.14, "HSE06-D3(BJ)": 5.56}}, {"state": "the adsorbed complex", "is": "a minimum off the path, the lowest that was found with the gas whole, which may lie at another site", "energy_eV": -1.77, "lengths_Å": {"Zn94–C103": 2.11, "C103–Zn62": 2.13, "Zn94–Zn62": 2.61}, "bonded_neighbours_Å": {"Zn62": "O74 1.92, O71 2.00, O80 2.11, C103 2.13", "Zn94": "C96 1.95, C103 2.11, O66 2.09", "C103": "H107 1.10, H108 1.11, C102 1.53, Zn94 2.11, Zn62 2.13"}, "bader_charges_e": {"Zn62": 1.18, "Zn94": 0.9, "C103": -0.41, "sum over the atoms from the gas": 0.2}, "gap_eV": {"r²SCAN+rVV10": 1.58, "HSE06-D3(BJ)": 2.36}, "dipole_e_Å": -0.77, "other_bonds_since_the_reactants": "O66–Zn94 formed"}, {"state": "the path's start", "is": "no minimum, but the point from which DFT's free relaxation began, as the potential's search placed it", "energy_eV": -0.55, "lengths_Å": {"Zn94–O74": 3.64, "C103–Zn62": 3.39, "Zn94–C103": 1.95, "O74–Zn62": 1.88}}, {"state": "the path's end", "is": "a minimum", "energy_eV": -2.16, "lengths_Å": {"Zn94–O74": 2.1, "C103–Zn62": 1.99, "Zn94–C103": 3.36, "O74–Zn62": 2.04}, "bonded_neighbours_Å": {"Zn62": "O71 1.99, O74 2.04, C103 1.99", "O74": "Ga70 1.87, Zn62 2.04, Zn94 2.10, In64 2.25", "Zn94": "O82 1.93, O74 2.10, C96 1.95", "C103": "H108 1.10, H107 1.11, C102 1.53, Zn62 1.99"}, "bader_charges_e": {"Zn62": 1.06, "O74": -1.29, "Zn94": 0.98, "C103": -0.28, "sum over the atoms from the gas": 0.33}, "gap_eV": {"r²SCAN+rVV10": 1.37, "HSE06-D3(BJ)": 2.16}, "dipole_e_Å": -0.91, "other_bonds_since_the_reactants": "O82–Zn94 formed"}]}, "structures": {"about": "Positions in Å of the reacting groups and the atoms that hold them, with the vacuum along +z. The slab is periodic in its plane, so two bonded atoms may be printed a cell apart. The minima and saddles are r²SCAN+rVV10's.", "the path's start": "Zn62 9.03 0.11 15.56; In64 10.66 2.04 13.66; Ga70 8.27 3.39 15.07; O71 7.15 -0.11 15.28; O74 9.39 1.95 15.44; O80 10.36 -1.16 14.90; O82 11.29 3.83 17.40; Zn94 8.88 1.47 19.01; C95 6.95 2.95 20.55; C96 8.02 3.14 19.46; H97 6.49 3.91 20.84; H98 6.14 2.30 20.21; H99 7.36 2.50 21.46; H100 8.80 3.84 19.81; H101 7.58 3.60 18.57; C102 10.38 -0.72 20.14; C103 9.60 -0.33 18.87; H104 9.75 -0.66 21.02; H105 10.76 -1.75 20.09; H106 11.24 -0.06 20.31; H107 10.26 -0.46 17.99; H108 8.77 -1.04 18.73", "the path's end": "Zn62 9.07 0.16 16.14; In64 10.59 1.95 13.67; Ga70 8.22 3.47 14.99; O71 7.32 -0.05 15.21; O74 9.36 2.09 15.55; O80 10.43 -1.18 14.82; O82 11.18 3.75 17.25; Zn94 9.56 2.75 17.54; C95 6.93 1.65 18.31; C96 7.99 2.68 18.68; H97 6.11 1.65 19.04; H98 6.49 1.84 17.33; H99 7.33 0.63 18.30; H100 8.34 2.53 19.71; H101 7.55 3.69 18.66; C102 10.09 0.02 19.10; C103 10.09 -0.56 17.69; H104 9.09 0.06 19.52; H105 10.71 -0.58 19.78; H106 10.50 1.04 19.13; H107 11.14 -0.57 17.33; H108 9.77 -1.61 17.75"}, "run_times": ["search for the step's paths with the learned potential PET-MAD and D3(BJ) (108 atoms): 3,823 s on 16 vCPUs (AMD EPYC).", "first guesses at the step's saddles with the learned potential PET-MAD and D3(BJ) (108 atoms): 437 s on 16 vCPUs (AMD EPYC).", "searches for saddles and their ends with a learned potential, and not DFT, 3 runs (108 atoms): 37 to 205 s each on one shared H100.", "turning groups about their bonds, with no energies: 2 s on 4 vCPUs (AMD EPYC).", "relaxations with a learned potential, and not DFT, 2 runs (108 atoms): 24 to 39 s each on one shared H100.", "checks of the proposed structures with the learned potential PET-MAD and D3(BJ), 2 runs (108 atoms): 14 to 126 s each on 8 vCPUs (AMD EPYC, Intel Xeon).", "r²SCAN+rVV10 relaxation in VASP, with the learned potential PET-MAD choosing the steps, 11 runs (93 to 108 atoms): 1,046 to 8,000 s each on 32 vCPUs (AMD EPYC).", "r²SCAN+rVV10 single point in VASP, after a rough start in RPBE, 12 runs (93 to 108 atoms): 651 to 1,924 s each on 32 vCPUs (AMD EPYC, Intel Xeon).", "r²SCAN+rVV10 relaxation of a molecule in VASP, with the learned potential PET-MAD choosing the steps, 3 runs (15 atoms): 373 to 7,446 s each on 8 vCPUs (AMD EPYC).", "r²SCAN+rVV10 single point of a molecule in VASP, after a rough start in RPBE (15 atoms): 295 s on 8 vCPUs (AMD EPYC).", "r²SCAN+rVV10 search for saddles and their ends in VASP, with the learned potential PET-MAD choosing the steps (108 atoms): 5,919 s on 32 vCPUs (Intel Xeon).", "search for the lowest product with the learned potential PET-MAD and D3(BJ) (108 atoms): 607 s on 16 vCPUs (AMD EPYC).", "rev-vdW-DF2 single point in VASP, after a rough start in RPBE, 4 runs (93 to 108 atoms): 812 to 1,961 s each on 16 vCPUs (AMD EPYC, Intel Xeon).", "RPBE single point in VASP, after a rough start in RPBE, 4 runs (93 to 108 atoms): 538 to 1,218 s each on 16 vCPUs (AMD EPYC, Intel Xeon).", "HSE06-D3(BJ) single point in VASP, after a rough start in RPBE, 4 runs (93 to 108 atoms): 1,161 to 1,936 s each on 32 vCPUs (AMD EPYC).", "rev-vdW-DF2 single point of a molecule in VASP, after a rough start in RPBE (15 atoms): 184 s on 8 vCPUs (AMD EPYC).", "RPBE single point of a molecule in VASP, after a rough start in RPBE (15 atoms): 129 s on 8 vCPUs (AMD EPYC).", "HSE06-D3(BJ) single point of a molecule in VASP, after a rough start in RPBE (15 atoms): 168 s on 8 vCPUs (AMD EPYC).", "r²SCAN+rVV10 force constants by finite differences in VASP, 3 runs (93 to 108 atoms): 5,634 to 20,102 s each on 32 vCPUs (AMD EPYC).", "r²SCAN+rVV10 force constants by finite differences in VASP (15 atoms): 8,882 s on 8 vCPUs (AMD EPYC)."]}